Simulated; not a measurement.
{"formula": "VO2", "space_group": "P4_2/mnm", "property": "relaxed structure and formation energy", "method": {"name": "r²SCAN+U (U = 1 eV on V)", "program": "dft", "known_error": "On oxides and halides with a U in our tests, it missed measured formation enthalpies by 0.03 eV per atom and volumes by 1% on average. Its competing phases and elements may have used any of our builds. Put on one zero, their energies agreed within 0.13 meV per atom in nine of ten, but about one magnetic run in fifty ended in another state."}, "notes": ["DFT took every step of the relaxation. No distortion of lower symmetry was looked for, except any that an order of spins or orbitals brings, so the crystal may be unstable against one.", "The hull is built from a list of measured and predicted phases of these elements, in the same method. Most of those were relaxed by a learned potential and then loosely by DFT, which in a few left the potential's cell as it was.", "The energies of the metals with a U, and of O₂, F₂ and Cl₂, each have a shift that is fitted to measured formation enthalpies.", "The formation energy is relative to V's fitted energy and O₂'s fitted energy.", "In our tests on six oxides and oxyhalides of Ti or V with one d electron, the gap in r²SCAN with a U was 0.1 to 0.7 eV too narrow in three, but about 0.8 too wide in the three whose measured gaps are only 0.1 to 0.2 eV.", "r²SCAN+U can choose the wrong magnetic order, or give one to a crystal that really has none.", "A U can give moments to a compound with one d electron that really has none, as it does the metal SrVO₃, and VO₂, whose ions really pair."], "caution": "Some of these results are doubtful; see the notes after them.", "structure": {"cell": {"a": 4.448, "c": 2.997}, "sites": [["V", "2a", 0, 0, 0], ["O", "4f", 0.2985, 0.2985, 0]], "relaxed_in": "r²SCAN+U (U = 1 eV on V)", "before_relaxation": {"source": "a calculated one from the Alexandria database", "space_group": "Imma", "cell": {"a": 6.195, "b": 6.217, "c": 6.8}, "sites": [["V", "4c", 0.25, 0.25, 0.25], ["V", "4e", 0, 0.25, 0.7057], ["O", "8h", 0, 0.0394, 0.2293], ["O", "8i", 0.2218, 0.25, 0.5502]]}}, "values": {"formation_energy_eV_per_atom": -2.456, "energy_above_hull_meV_per_atom": 9, "band_gap_eV": 0.51, "density_g_per_cm3": 4.64, "volume_Å3_per_atom": 9.88, "magnetic_order": "ferromagnetic", "kind_of_order_is_decided_in_this_method": false, "net_moment_μB_per_formula_unit": 1.0, "dimensions_of_bonding": 3, "is_polar": false, "nearest_neighbours_Å": {"V–O": 1.88}, "neighbours": {"V": "6 O (2 at 1.88 and 4 at 1.96 Å) [VO₆ octahedron, angles 80 to 100°]", "O": "3 V (1 at 1.88 and 2 at 1.96 Å)"}, "shortest_distances_of_other_pairs_Å": {"V–V": 3.0}, "lowest_mixture_of_other_formulas": [{"formula": "V8O15", "space_group": "P-1", "share_of_atoms": 0.548, "formation_energy_eV_per_atom": -2.483, "structure_is_from": "the Materials Project"}, {"formula": "V6O13", "space_group": "C2/m", "share_of_atoms": 0.452, "formation_energy_eV_per_atom": -2.405, "structure_is_from": "the Materials Project"}], "energy_above_that_mixture_meV_per_atom": -9}, "measured": ["Measured at an unlisted temperature, in space group P2_1/c: a = 5.356 Å, b = 4.525 Å, c = 5.382 Å and β = 115.22° (Scientific Reports 12, 14767, 2022; COD 3000344). The relaxed volume is 0.5% larger. The relaxed crystal is more symmetric than the measured one: its cell's shape differs by strains of up to 4.0%, and its atoms are displaced by up to 0.21 Å. The measured crystal has twice as many atoms in its primitive cell.", "The measured enthalpy of formation is −2.466 eV per atom, at room temperature, for the crystal whose published structure has space group P2_1/c (quoted by Friedrich et al., arXiv:1811.08952, 2018).", "The measured band gap is about 0.6 eV, at an unstated temperature, for the crystal whose published structure has space group P2_1/c (quoted by Huffman et al., arXiv:1307.6022, 2013).", "Measurements find no magnetic order, down to 10 K, by magnetic susceptibility, on a polycrystal, for the crystal whose published structure has space group P2_1/c (Zhang et al., Scientific Reports, 2018).", "The measured bulk modulus is 194 GPa, at room temperature, by x-ray diffraction under pressure, on a single crystal, for the crystal whose published structure has space group P2_1/c (Bouvier et al., arXiv:2309.12020, 2023).", "The measured slope of the bulk modulus with pressure is 7 ± 1, at room temperature, by x-ray diffraction under pressure, on a single crystal, for the crystal whose published structure has space group P2_1/c (Bouvier et al., arXiv:2309.12020, 2023).", "The measured pressure of the first change of structure is 13.9 GPa, to an isostructural monoclinic phase, M1′, at room temperature, by Raman spectroscopy and x-ray diffraction, on a single crystal, for the crystal whose published structure has space group P2_1/c (Bouvier et al., arXiv:2309.12020, 2023).", "A measured enthalpy of formation is usually for about 298 K, and from the elements in their standard states. It includes zero-point motion and the heat that the compound and its elements take up from 0 K, which a calculated formation energy leaves out.", "A measured gap includes the effects of vibrations and of spin–orbit coupling, which usually narrow it, and an optical one is lower again by the exciton's binding. Where the gap is indirect, a value that isn't said to be direct or indirect may be the lowest direct gap.", "Measured on VO2 (phase not stated): band gap 0.67 eV (semiconducting state, below transition).", "Measured on VO2 (P21/c): band gap 0.6 eV (298 K).", "Measured: density 4.65 g/cm³ (C4 (rutile type)).", "Measured: density 4.65 g/cm³ (tetragonal, theoretical density).", "Measured: formation enthalpy -713 kJ/mol (tetragonal).", "Measured: formation enthalpy -2.46 eV/atom (tetragonal).", "Measured on VO2 (monoclinic, P21/c): optical gap 0.62 eV (semiconducting phase, just below the 340 K transition, optical measurements).", "Measured: volume 9.77 Å³/atom (diffraction)."], "notes_on_the_results": {"notes": ["The crystal's relaxation began in space group Imma with 12 atoms in the primitive cell, and ended within 0.03 Å of the higher symmetry of space group P4_2/mnm.", "Through its 6 O, V shares edges with 2 V, and corners with 8 V (V–O–V 130°).", "The crystal lies 9 meV per atom above another structure of this formula, one from our own calculations in space group P2_1/c. That structure has a formation energy of −2.465 eV per atom and 9.8 Å³ per atom, and is listed with 12 atoms in its primitive cell. On its own mesh of k-points, that structure's gap is 0.6 eV in r²SCAN+U (a full calculation may find another magnetic order, and a gap that differs by about 1 eV).", "Another structure of this formula, a measured one (COD 3000344) in space group P2_1/c, is level with the crystal, and has nearly the same volume.", "The magnetic order is undecided, since the lowest states are too close to rank with confidence.", "The gap depends on the order: in r²SCAN+U and on the same k-points, another state, with opposed spins and no net moment, has a gap that is 0.41 eV wider.", "A distortion to a lower symmetry strains the crystal by up to 0.3% and shifts atoms by up to 0.08 Å, which is averaged out in the structure that is given. Before that averaging, V has 6 O at 1.80 to 2.03 Å.", "Occupations of the d shells' natural orbitals, out of 1 for each spin, with U = 1 eV on V: V, majority 0.97, 0.38, 0.29, 0.25, 0.22 and minority 0.30, 0.28, 0.18, 0.16, 0.09.", "The electrons with a U may settle in several states, and this is the lowest that a search found in this cell.", "Whether the band gap is direct is left open, since the calculated cell, of 12 atoms, is nearly 2 copies of a smaller one, whose bands it folds together."]}, "run_times": {"relaxation_and_ground_state": ["The learned potential PET-OMat, first guess at the structure, which DFT may not use (12 atoms): 13 s on 4 vCPUs (AMD EPYC).", "r²SCAN+U single point, 18 runs (12 atoms): from 7 s (192 k-points, light settings) to 36 s (8×8×8 k-mesh, spin-polarised) on 4 vCPUs (AMD EPYC), summing to 5.3 min.", "r²SCAN+U single point, 36 runs (spin-polarised): from 8 s (24 atoms, 96 k-points, light settings) to 3.1 min (48 atoms, 90 k-points) on 16 vCPUs (AMD EPYC), summing to 22 min.", "r²SCAN+U search for the lowest filling of the orbitals, 4 runs (spin-polarised, light settings): from 38 s to 2.8 min (both of those: 12 atoms, 3×3×3 k-mesh) on 4 vCPUs (AMD EPYC), summing to 5.0 min.", "r²SCAN+U relaxation, 24 runs: from 13 s (12 atoms, 192 k-points, 12 steps) to 3.5 min (48 atoms, 48 k-points, spin-polarised, 15 steps) on 16 vCPUs (AMD EPYC), summing to 28 min.", "r²SCAN+U relaxation, 2 runs (12 atoms, 4×4×4 k-mesh, spin-polarised, 15 steps): 59 s each on 4 vCPUs (AMD EPYC).", "r²SCAN+U single point, 5 runs (spin-polarised, light settings): from 29 s (24 atoms, 108 k-points) to 7.7 min (48 atoms, 64 k-points) on 16 vCPUs (AMD EPYC), summing to 15 min.", "r²SCAN+U single point with band energies, 2 runs (12 atoms, 350 k-points, spin-polarised): 12 s (bands at 34 k-points) and 19 s (bands at 285 k-points) on 16 vCPUs (AMD EPYC).", "Together these used 18 vCPU-hours."]}}